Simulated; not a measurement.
{"formula": "Ag2Bi2US6", "space_group": "C2/m", "property": "band gap", "method": {"name": "HSE06, without phonons or spin–orbit coupling", "program": "dft", "known_error": "We have no test on such magnets, and in our tests on four magnetic dioxides of actinides HSE06 missed the measured gap by 0.3 eV on average."}, "notes": ["Whether the gap is direct is judged in the zone of the magnetic cell, which is twice as large as the crystal's primitive cell and folds its bands.", "Spin–orbit coupling, which is left out, may narrow this gap.", "In our tests on 266 insulators with bismuth, it took 0.45 eV off the gap in the median, and up to 1.7.", "HSE06 with spin–orbit coupling isn't set up here for magnets.", "The remaining notes are on the crystal's structure and ground state.", "A partly filled 5f shell has several states in r²SCAN, and a calculation can end in one that is up to 0.1 eV per atom above the lowest, with another gap and another ranking of the magnetic orders.", "The ground state's moments on uranium are the spins alone, without the orbital moments that spin–orbit coupling brings. The real moments on uranium, and their order, may be quite different, or they may vanish.", "r²SCAN puts the filled 5f levels of uranium too high and the empty ones too low, so the real gap may be much wider than r²SCAN's.", "The ground state's two gaps alone don't show whether spin–orbit coupling has inverted the bands.", "r²SCAN+rVV10 can choose the wrong magnetic order, or give one to a crystal that really has none."], "caution": "The crystal's structure or ground state is in some doubt; see the notes after the results.", "values": {"band_gap_eV": 1.78, "gap_type": "direct", "least_direct_gap_eV": 1.78, "band_gap_with_spin_orbit_eV": null}, "structure": {"cell": {"a": 7.07, "b": 12.059, "c": 6.471, "beta": 110.15}, "sites": [["Ag", "4g", 0, 0.1611, 0], ["Bi", "4h", 0, 0.331, 0.5], ["U", "2c", 0, 0, 0.5], ["S", "4i", 0.2377, 0, 0.2526], ["S", "8j", 0.2423, 0.1652, 0.7508]], "relaxed_in": "r²SCAN+rVV10", "starting_structure": "a calculated one from the Alexandria database"}, "ground_state": {"method": "r²SCAN+rVV10", "program": "dft", "energy_above_hull_meV_per_atom": 30, "band_gap_eV": 0.85, "band_gap_with_spin_orbit_eV": 0.49, "magnetic_order": "antiferromagnetic"}, "notes_on_the_results": {"notes": ["The remaining notes are on the crystal's structure and ground state.", "The crystal's relaxation moved far from the starting structure."]}, "run_times": {"this_property": ["HSE06 single point with band energies, 2 runs (22 atoms, 18 k-points, bands at 8 k-points, spin-polarised): 14 to 22 min each on 32 vCPUs (AMD EPYC).", "PBEsol+U single point, 2 runs (22 atoms, 6 k-points, spin-polarised): 34 s to 3.5 min each on 4 vCPUs (Intel Xeon).", "PBEsol+U search for the lowest filling of the orbitals (22 atoms, 6 k-points, spin-polarised, light settings): 5.0 min on 4 vCPUs (Intel Xeon).", "Together these used 20 vCPU-hours."]}}